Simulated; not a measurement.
{"formula": "Cu2MgSiTeSe3", "space_group": "Cm", "property": "point defect", "of": {"defect": "F on Se's site", "site": ["Se", "2a", 0.885, 0, 0.7397]}, "method": {"name": "r²SCAN supercell at one k-point, searched from several starting structures in PBEsol, corrected for its size, and set against HSE06's band edges", "program": "VASP 6.6.1, with our DFT code for the band edges and the permittivity, and pydefect 0.10.1 for the correction"}, "notes": ["Charges from +1 to −1 were calculated, in a supercell of 48 atoms whose images lie 10.7 Å apart. There, at one mean-value k-point, away from Γ, VASP relaxed twelve defect structures with PBEsol, and then, with r²SCAN, the best at each charge that the defect held. A relaxation stops, often at its first step in the second functional, once it is predicted to gain under 4 meV more in the first or 8 meV in the second, and that gain is counted. One that runs out of steps may have up to 50 meV left. The size correction (after Kumagai and Oba) uses a static permittivity of 9.5 to 10.0 by axis. Of two sites it is on the one that is lowest at a charge of +1, by 0.23 eV in PBEsol. Its other charges were started only there, and on another site its levels may differ.", "F₂ is taken as no richer than at 1000 K and 1 bar, and all else is at 0 K.", "Only the nearest neighbours are listed, so longer bonds may be left out.", "The remaining notes are on the crystal's structure and ground state.", "r²SCAN puts Cu's and Ag's filled d levels too high, so such a compound's gap is typically 0.6 to 1.1 eV too narrow, and can close."], "caution": "Some of these results are doubtful; see the notes after them.", "values": {"host_band_gap_eV": 1.78, "stable_charges": [1, -1], "transition_levels": [{"charges": "+1/-1", "above_valence_band_eV": 1.08, "below_conduction_band_eV": 0.7}], "formation_energy_with_fermi_level_at_valence_band_top_eV": {"+1": 1.23, "-1": 3.39}, "formation_energy_with_fermi_level_in_mid_gap_eV": 2.12, "growth_for_these_energies": {"favours_the_defect": "most", "chemical_potentials_from_elements_at_0_K_eV": {"F": -4.56, "Se": -0.62}, "in_equilibrium_with": ["the phases into which the crystal would decompose, in its place", "solid Cu₄Si from our own calculations", "solid Cu₃SiSe₄ from OQMD", "solid Mg₂SiSe₄ from the Materials Project", "solid SiSe₂ (structure by analogy)", "solid MgF₂ from the Materials Project"]}}, "structure": {"cell": {"a": 8.221, "b": 8.182, "c": 6.846, "beta": 125.95}, "sites": [["Cu", "4b", 0, 0.2374, 0], ["Mg", "2a", 0.4959, 0, 0.4671], ["Si", "2a", 0.9797, 0, 0.4823], ["Te", "2a", 0.3571, 0, 0.7535], ["Se", "2a", 0.885, 0, 0.7397], ["Se", "4b", 0.3611, 0.2746, 0.2292]], "relaxed_in": "r²SCAN", "starting_structure": "a calculated one from the Open Quantum Materials Database"}, "ground_state": {"method": "r²SCAN", "program": "our DFT code", "energy_above_hull_meV_per_atom": 49, "magnetic_order": "none"}, "notes_on_the_results": {"notes": ["Aligned by the mean electrostatic potential, HSE06's valence-band top lies 0.58 eV below r²SCAN's, and its conduction-band bottom 0.08 eV above r²SCAN's, whose gap is 1.12 eV with the supercell's settings. These values leave out spin–orbit coupling, which narrows the ground state's gap by 0.04 eV. Unless it is said below, a deep level stays put while those edges move, so its depth changes by that edge's shift.", "The level (+1/−1) takes more than one electron at once (negative U), and there the charge 0 lies 0.44 eV higher with its electron self-trapped (and its self-interaction taken out).", "At a charge of +1, it has 1 Si at 1.72 Å and 1 Mg at 2.05 Å, where Se had 1 Si at 2.31 Å, 2 Cu at 2.42 Å and 1 Mg at 2.59 Å (of which 2 Cu are now 3.83 Å away), and lies 1.1 Å off the site. At a charge of −1, it has 1 Mg at 1.87 Å and 2 Cu at 2.29 Å, where Se had 1 Si at 2.31 Å, 2 Cu at 2.42 Å and 1 Mg at 2.59 Å (of which 1 Si is now 3.14 Å away), and lies 1.0 Å off the site, and one Mg atom has moved 0.9 Å towards the defect's site.", "These energies put the crystal 49 meV per atom above its competing phases of other formulas, so it is taken as level with them, which narrows the chemical potentials' range or fixes them.", "The following capture's numbers are only for information, and aren't settled, since one of its two states is never stable. At a charge of 0 the defect can capture a hole from the valence-band top, which frees 1.52 eV. The atoms then move, by 6.1 amu^½ Å in mass-weighted distance, and give 0.77 eV to phonons, so the emission peaks at 0.75 eV. By the forces that set off that motion, the phonons' mean energy is 26 meV, and so the Huang–Rhys factor is 30. That makes the band 0.33 eV wide at half its height in the cold, and 0.49 eV at 300 K. The two states' parabolas cross 0.18 eV up, which is the classical barrier to capture without light. Any error in HSE06's gap passes into these energies. This capture is at the level (+1/0), 1.52 eV above the valence-band top and 0.26 eV below the conduction-band bottom. That isn't among the levels above, since the state at a charge of 0 misses being stable by 0.44 eV where it comes nearest. In that state the electron traps itself. 24% of its orbital is on one Si, with 21% on one Te, 7% on one F and 6% on one Se nearby. The Si's bond to F, of 1.72 Å, lengthens by 0.12 Å, its 2 bonds to Se, of 2.27 Å, lengthen by 0.10 Å, and its bond to Te, of 2.50 Å, lengthens by 0.18 Å. The Si moves 0.34 Å relative to those neighbours.", "With the Fermi level at the valence-band top, the formation energy is 2.75 eV at a charge of 0. By these runs that charge is never stable."], "on_the_method": {"known_error": "Twenty donors' levels were 0.15 eV from measured ones on average, but the seven deeper than 0.1 eV were 0.4 off and the worst 1.4; formation energies were 0.5 eV off for Schottky and Frenkel pairs, nearly all in halides, and a like calculation of neutral oxygen vacancies was 0.8 eV off."}}, "run_times": {"this_property": ["Our DFT code, r²SCAN single point (8 atoms, 60 k-points): 10 s on 4 vCPUs (AMD EPYC).", "Our DFT code, HSE06 single point with band energies (8 atoms, 75 k-points, bands at 4 k-points): 1.7 min on 16 vCPUs (AMD EPYC).", "Our DFT code, r²SCAN single point with band energies (8 atoms, 5×5×5 k-mesh, bands at 4 k-points): 16 s on 4 vCPUs (AMD EPYC).", "Our DFT code, r²SCAN DFPT Γ-point phonons, permittivity and Born charges with their ground state (8 atoms, 128 k-points, 432-point k-mesh for the density and further k-points of its own for the field's response): 2.3 min on 16 vCPUs (AMD EPYC).", "pydefect, finite-size charge corrections, 14 runs: 2 to 4 s each on 4 vCPUs, summing to 39 s.", "Its runs, timed or not, include those on the perfect crystal, and any on an element, but not those behind its hull of competing phases."]}}